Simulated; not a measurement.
{"formula": "Pd13Sn2", "space_group": "P-1", "property": "plasma frequency and Fermi velocity", "method": {"name": "r²SCAN", "program": "The DFT code and BoltzTraP2 26.3.1", "known_error": "In our tests on 28 metals, its plasma frequencies missed the measured ones by 13% in the median and were mostly too high, most of all in the magnets Fe and FeSn, at 1.7 and 2.6 times the measured."}, "notes": ["BoltzTraP2 interpolated the bands from 11057 irreducible k-points. The sums over the Fermi surface are at 300 K, without spin–orbit coupling. The plasma frequency is Drude's, unscreened. All electrons are taken to have one mean free path λ, which isn't calculated. Correlations that make electrons heavier are left out."], "values": {"plasma_frequency_eV": 3.94, "rms_fermi_velocity_1e5_m_per_s": 3.48, "resistivity_times_mean_free_path_1e-16_ohm_m2": 13.0, "lowest_plasma_frequency_eV": 3.64, "highest_plasma_frequency_eV": 4.44, "resistivity_times_mean_free_path_along_best_axis_1e-16_ohm_m2": 10.3, "resistivity_times_mean_free_path_along_worst_axis_1e-16_ohm_m2": 15.8}, "structure": {"cell": {"a": 4.821, "b": 6.26, "c": 8.378, "alpha": 102.4, "beta": 106.25, "gamma": 97.78}, "sites": [["Pd", "1a", 0, 0, 0], ["Pd", "2i", -0.0004, 0.0003, 0.3322], ["Pd", "2i", 0.2013, 0.3964, 0.599], ["Pd", "2i", 0.2021, 0.3992, 0.9338], ["Pd", "2i", 0.3985, 0.7993, 0.1999], ["Pd", "2i", 0.3998, 0.8009, 0.8669], ["Pd", "2i", 0.3999, 0.8023, 0.5348], ["Sn", "2i", 0.1978, 0.4006, 0.2656]], "relaxed_in": "r²SCAN", "starting_structure": "a calculated one from the Open Quantum Materials Database"}, "ground_state": {"method": "r²SCAN", "program": "dft", "energy_above_hull_meV_per_atom": 0, "magnetic_order": "none"}, "notes_on_the_results": {"notes": ["The plasma frequency is 4.44 eV at 14° from c, 3.70 at 23° from [110] and 3.64 at 13° from [1−10], with a root mean square of 3.94. On their own k-mesh, these sums have 0.76 states per eV and atom at the Fermi level.", "The resistivity times λ is 10.3 × 10⁻¹⁶ Ω m² at 15° from c, 14.1 at 25° from [110] and 15.8 at 14° from [1−10], with a harmonic mean of 13.0."]}, "run_times": {"this_property": ["r²SCAN single point with band energies, 34 runs (15 atoms, 216 k-points): from 28 s (bands at 176 k-points) to 2.0 min (bands at 614 k-points) on 16 vCPUs, summing to 27 min.", "BoltzTraP2, band interpolation and Boltzmann transport, 3 runs (15 atoms): from 5 s (11 bands, 176 irreducible k-points) to 15 s (12 bands, 1,426 irreducible k-points) on 4 vCPUs (AMD EPYC), summing to 27 s.", "BoltzTraP2, band interpolation and Boltzmann transport, 2 runs (15 atoms, 12 bands): 54 s (3,916 irreducible k-points) and 5.2 min (11,057 irreducible k-points) on 32 vCPUs (AMD EPYC).", "Together these used 11 vCPU-hours."]}}